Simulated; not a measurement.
{"formula": "C15H9F5N2O2", "space_group": "P-1", "property": "electric field gradients and quadrupole couplings", "method": {"name": "r²SCAN+rVV10", "program": "dft", "known_error": "In our tests on 74 crystals, 83 quadrupole couplings of various elements lay typically 10% from the measured ones, and within 25% four times in five, though small ones can be far off."}, "notes": ["The gradients are for atoms at rest. Vzz is the tensor's principal value of largest size. A coupling is the size of eQVzz/h, for the isotope's tabulated quadrupole moment Q (Stone, IAEA, INDC(NDS)-0833, 2021). A site's number counts its element's sites in the structure's order.", "Our tests had no ²H, and no ¹⁴N in a molecule. Where water or a CH₃, NH₃ or NH₄ group turns, a measured coupling is an average, and can be far smaller.", "The remaining notes are on the crystal's structure and ground state.", "In a crystal of molecules, the gap in r²SCAN+rVV10 was typically 35 to 45% narrower than by G₀W₀ in our tests."], "values": {"sites": {"C1": {"Vzz_1e21_V_per_m2": 3.87, "asymmetry": 0.73}, "C2": {"Vzz_1e21_V_per_m2": 3.07, "asymmetry": 0.1}, "C3": {"Vzz_1e21_V_per_m2": 0.58, "asymmetry": 0.41}, "C4": {"Vzz_1e21_V_per_m2": 2.66, "asymmetry": 0.37}, "C5": {"Vzz_1e21_V_per_m2": 2.79, "asymmetry": 0.23}, "C6": {"Vzz_1e21_V_per_m2": 4.19, "asymmetry": 0.42}, "C7": {"Vzz_1e21_V_per_m2": 3.31, "asymmetry": 0.47}, "C8": {"Vzz_1e21_V_per_m2": 2.78, "asymmetry": 0.09}, "C9": {"Vzz_1e21_V_per_m2": 4.11, "asymmetry": 0.62}, "C10": {"Vzz_1e21_V_per_m2": -3.15, "asymmetry": 0.02}, "C11": {"Vzz_1e21_V_per_m2": 2.55, "asymmetry": 0.27}, "C12": {"Vzz_1e21_V_per_m2": 3.83, "asymmetry": 0.7}, "C13": {"Vzz_1e21_V_per_m2": 3.03, "asymmetry": 0.11}, "C14": {"Vzz_1e21_V_per_m2": 4.27, "asymmetry": 0.38}, "C15": {"Vzz_1e21_V_per_m2": 2.49, "asymmetry": 0.27}, "H1": {"Vzz_1e21_V_per_m2": 2.9, "asymmetry": 0.07, "isotope": "2H", "quadrupole_coupling_size_MHz": 0.201, "highest_NQR_line_MHz": 0.154}, "H2": {"Vzz_1e21_V_per_m2": 3.2, "asymmetry": 0.22, "isotope": "2H", "quadrupole_coupling_size_MHz": 0.221, "highest_NQR_line_MHz": 0.178}, "H3": {"Vzz_1e21_V_per_m2": 2.87, "asymmetry": 0.05, "isotope": "2H", "quadrupole_coupling_size_MHz": 0.198, "highest_NQR_line_MHz": 0.151}, "H4": {"Vzz_1e21_V_per_m2": 2.89, "asymmetry": 0.07, "isotope": "2H", "quadrupole_coupling_size_MHz": 0.2, "highest_NQR_line_MHz": 0.153}, "H5": {"Vzz_1e21_V_per_m2": 2.68, "asymmetry": 0.06, "isotope": "2H", "quadrupole_coupling_size_MHz": 0.185, "highest_NQR_line_MHz": 0.142}, "H6": {"Vzz_1e21_V_per_m2": 2.8, "asymmetry": 0.08, "isotope": "2H", "quadrupole_coupling_size_MHz": 0.193, "highest_NQR_line_MHz": 0.149}, "H7": {"Vzz_1e21_V_per_m2": 2.62, "asymmetry": 0.06, "isotope": "2H", "quadrupole_coupling_size_MHz": 0.181, "highest_NQR_line_MHz": 0.138}, "H8": {"Vzz_1e21_V_per_m2": 3.01, "asymmetry": 0.22, "isotope": "2H", "quadrupole_coupling_size_MHz": 0.208, "highest_NQR_line_MHz": 0.167}, "H9": {"Vzz_1e21_V_per_m2": 2.87, "asymmetry": 0.06, "isotope": "2H", "quadrupole_coupling_size_MHz": 0.199, "highest_NQR_line_MHz": 0.152}, "O1": {"Vzz_1e21_V_per_m2": -15.3, "asymmetry": 0.21, "isotope": "17O", "quadrupole_coupling_size_MHz": 9.45, "highest_NQR_line_MHz": 2.81}, "O2": {"Vzz_1e21_V_per_m2": -14.5, "asymmetry": 0.4, "isotope": "17O", "quadrupole_coupling_size_MHz": 8.99, "highest_NQR_line_MHz": 2.62}, "N1": {"Vzz_1e21_V_per_m2": -7.66, "asymmetry": 0.41, "Vzz_axis": "at 89° to the line to its nearest atom, an H", "isotope": "14N", "quadrupole_coupling_size_MHz": 3.79, "highest_NQR_line_MHz": 3.23}, "N2": {"Vzz_1e21_V_per_m2": -6.7, "asymmetry": 0.37, "Vzz_axis": "at 88° to the line to its nearest atom, an H", "isotope": "14N", "quadrupole_coupling_size_MHz": 3.31, "highest_NQR_line_MHz": 2.79}, "F1": {"Vzz_1e21_V_per_m2": 28.7, "asymmetry": 0.17}, "F2": {"Vzz_1e21_V_per_m2": 29.1, "asymmetry": 0.13}, "F3": {"Vzz_1e21_V_per_m2": 28.6, "asymmetry": 0.17}, "F4": {"Vzz_1e21_V_per_m2": 29.0, "asymmetry": 0.12}, "F5": {"Vzz_1e21_V_per_m2": 29.0, "asymmetry": 0.16}}}, "structure": {"cell": {"a": 6.002, "b": 6.95, "c": 15.426, "alpha": 93.54, "beta": 96.28, "gamma": 92.44}, "sites": [["C", "2i", 0.0328, 0.2449, 0.3035], ["C", "2i", 0.0409, 0.7574, 0.3617], ["C", "2i", 0.0582, 0.2507, 0.2147], ["C", "2i", 0.0643, 0.7628, 0.2732], ["C", "2i", 0.1263, 0.8252, 0.8538], ["C", "2i", 0.2016, 0.3089, 0.3685], ["C", "2i", 0.1879, 0.7609, 0.0873], ["C", "2i", 0.2203, 0.808, 0.4252], ["C", "2i", 0.2663, 0.3227, 0.1952], ["C", "2i", 0.2725, 0.8196, 0.2481], ["C", "2i", 0.2866, 0.8119, 0.0043], ["C", "2i", 0.4054, 0.3806, 0.3466], ["C", "2i", 0.4274, 0.8631, 0.3993], ["C", "2i", 0.4368, 0.3882, 0.2592], ["C", "2i", 0.454, 0.8687, 0.3114], ["H", "2i", 0.076, 0.274, 0.7758], ["H", "2i", 0.048, 0.6132, 0.9342], ["H", "2i", 0.1205, 0.288, 0.6189], ["H", "2i", 0.1991, 0.8022, 0.4938], ["H", "2i", 0.3072, 0.9686, 0.0029], ["H", "2i", 0.3856, 0.089, 0.7095], ["H", "2i", 0.4545, 0.7546, 0.0052], ["H", "2i", 0.4619, 0.9064, 0.1528], ["H", "2i", 0.4295, 0.1006, 0.5524], ["O", "2i", 0.0133, 0.6613, 0.085], ["O", "2i", 0.2538, 0.9622, 0.841], ["N", "2i", 0.1383, 0.7384, 0.9291], ["N", "2i", 0.3135, 0.8353, 0.1606], ["F", "2i", 0.1599, 0.8177, 0.6703], ["F", "2i", 0.1674, 0.3058, 0.4522], ["F", "2i", 0.3124, 0.329, 0.1123], ["F", "2i", 0.3706, 0.5382, 0.7632], ["F", "2i", 0.4325, 0.5586, 0.5914]], "relaxed_in": "r²SCAN+rVV10", "starting_structure": "a measured one from the Crystallography Open Database"}, "ground_state": {"method": "r²SCAN+rVV10", "program": "dft", "energy_above_hull_meV_per_atom": 313, "magnetic_order": "none"}, "notes_on_the_results": {"notes": ["By Löwdin's projections, N1's p orbital along the axis of Vzz holds 1.59 electrons, and the two across it 1.24 each on average; N2's p orbital along the axis of Vzz holds 1.58 electrons, and the two across it 1.25 each on average. These counts move charge from anions to cations, so they compare only between sites with like neighbours, and to about 0.03 electron. In our tests such counts followed large changes of a gradient, but not always those of about 10%.", "The remaining notes are on the crystal's structure and ground state.", "Its volume ends 8% smaller than in the measured structure from which it began. The calculation leaves out thermal and zero-point expansion."]}, "run_times": {"this_property": ["r²SCAN+rVV10 single point with electric field gradients (66 atoms, 60 k-points): 33 s on 16 vCPUs (Intel Xeon).", "r²SCAN+rVV10 single point (66 atoms, 60 k-points): 60 s on 16 vCPUs (Intel Xeon).", "Together these used 25 vCPU-minutes."]}}